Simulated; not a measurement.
{"formula": "Y3Cu4Sn2Si2", "space_group": "Immm", "property": "relaxed structure and formation energy", "method": {"name": "r²SCAN", "program": "dft", "known_error": "On alloys and other crystals with few anions or none in our tests, it missed measured formation enthalpies by 0.05 eV per atom and volumes by 1.5% on average. Its competing phases and elements may have used any of our builds. Put on one zero, their energies agreed within 0.13 meV per atom in nine of ten, but about one magnetic run in fifty ended in another state."}, "notes": ["A learned potential took the relaxation's first steps, and DFT finished it. No distortion of lower symmetry was looked for, except any that an order of spins or orbitals brings, so the crystal may be unstable against one.", "The values with spin–orbit coupling rest on a further run, with no atom moved. All the others leave it out.", "The hull is built from a list of measured and predicted phases of these elements, in the same method. Most of those were relaxed by a learned potential and then loosely by DFT, which in a few left the potential's cell as it was.", "In our tests the cohesive energies of 22 transition metals missed by 0.4 eV per atom on average, and a compound carries its elements' errors in proportion.", "The states at the Fermi level are averaged over about 0.1 eV.", "A label such as Y1 counts that element's sites, in the structure's order.", "The formation energy is relative to hcp Y (ferromagnetic in r²SCAN, unlike the real metal; the moments lower that metal by about 40 meV per Y atom), fcc Cu, grey Sn and diamond Si.", "Our list of phases has no other structure of this formula, so none was compared.", "r²SCAN puts grey tin, the reference for Sn, about 0.1 eV per atom too far below white tin, the metal (against the real difference in Mehl et al., arXiv:2010.07168). So a metal's formation energy can be about 0.1 eV too high for each Sn atom, as our fit to measured intermetallics also finds, with a wide scatter. That changes its energy above the hull only where elemental Sn is a competing phase."], "structure": {"cell": {"a": 4.318, "b": 6.625, "c": 14.322}, "sites": [["Y", "2a", 0, 0, 0], ["Y", "4j", 0.5, 0, 0.3747], ["Cu", "8l", 0, 0.3122, 0.3471], ["Sn", "4i", 0, 0, 0.2181], ["Si", "4h", 0, 0.1816, 0.5]], "relaxed_in": "r²SCAN", "before_relaxation": {"source": "a calculated one from the Open Quantum Materials Database", "space_group": "Immm", "cell": {"a": 4.332, "b": 6.647, "c": 14.402}, "sites": [["Y", "2a", 0, 0, 0], ["Y", "4j", 0.5, 0, 0.376], ["Cu", "8l", 0, 0.3105, 0.3468], ["Sn", "4i", 0, 0, 0.2182], ["Si", "4h", 0, 0.1817, 0.5]]}}, "values": {"formation_energy_eV_per_atom": -0.642, "energy_above_hull_meV_per_atom": 17, "cohesive_energy_eV_per_atom": 4.62, "band_gap_eV": 0.0, "states_at_fermi_level_per_eV_per_atom": 0.21, "unenhanced_sommerfeld_coefficient_mJ_per_K2_per_mol_of_atoms": 0.5, "density_g_per_cm3": 6.6, "volume_Å3_per_atom": 18.62, "magnetic_order": "none", "formation_energy_with_spin_orbit_eV_per_atom": -0.642, "band_gap_with_spin_orbit_eV": 0.0, "states_at_fermi_level_with_spin_orbit_per_eV_per_atom": 0.21, "dimensions_of_bonding": 3, "is_polar": false, "nearest_neighbours_Å": {"Cu–Si": 2.35, "Cu–Sn": 2.66, "Y–Cu": 3.02, "Y–Si": 3.02}, "neighbours": {"Y1": "4 Si at 3.02 Å, 2 Sn at 3.12 Å and 8 Cu at 3.32 Å", "Y2": "6 Cu (4 at 3.02 and 2 at 3.41 Å), 4 Si at 3.05 Å, 4 Sn (2 at 3.11 and 2 at 3.57 Å) and 1 Y at 3.59 Å", "Cu": "1 Si at 2.35 Å, 1 Cu at 2.49 Å, 3 Sn (2 at 2.66 and 1 at 2.77 Å) and 5 Y (2 at 3.02, 2 at 3.32 and 1 at 3.41 Å)", "Sn": "6 Cu (4 at 2.66 and 2 at 2.77 Å) and 5 Y (2 at 3.11, 1 at 3.12 and 2 at 3.57 Å)", "Si": "2 Cu at 2.35 Å, 1 Si at 2.41 Å and 6 Y (2 at 3.02 and 4 at 3.05 Å)"}, "lowest_mixture_of_other_formulas": [{"formula": "YCuSn", "space_group": "F-43m", "share_of_atoms": 0.545, "formation_energy_eV_per_atom": -0.681, "structure_is_from": "our own calculations"}, {"formula": "YCu2Si2", "space_group": "I4/mmm", "share_of_atoms": 0.455, "formation_energy_eV_per_atom": -0.632, "structure_is_from": "the Materials Project"}], "energy_above_that_mixture_meV_per_atom": 17}, "notes_on_the_results": {"notes": ["No lower state came from starting with parallel spins."]}, "run_times": {"relaxation_and_ground_state": ["The learned potential PET-MAD, first guess at the structure, which DFT may not use (11 atoms): 12 s on 4 vCPUs (AMD EPYC).", "r²SCAN single point, 4 runs (11 atoms): from 10 s (160 k-points, light settings) to 19 s (160 k-points, spin-polarised, light settings) on 4 vCPUs (AMD EPYC), summing to 57 s.", "r²SCAN single point (11 atoms, 480 k-points): 9 s on 16 vCPUs (AMD EPYC).", "r²SCAN relaxation (11 atoms, 192 k-points, 5 steps): 11 s on 16 vCPUs (AMD EPYC).", "r²SCAN single point with band energies (11 atoms, 240 k-points, bands at 193 k-points): 18 s on 16 vCPUs (AMD EPYC).", "r²SCAN single point with density of states (11 atoms, 135 k-points, 1,080-point k-mesh for the density of states): 12 s on 16 vCPUs (AMD EPYC).", "r²SCAN+SOC single point with density of states (11 atoms, 135 k-points, 1,080-point k-mesh for the density of states): 37 s on 16 vCPUs (AMD EPYC).", "Together these used 28 vCPU-minutes."]}}